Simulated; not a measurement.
{"formula": "NaLiUS3", "space_group": "P2_1/m", "property": "magnetic ordering temperature, exchange couplings and magnons", "method": {"name": "r²SCAN linear response, with a classical Monte Carlo", "program": "The DFT code and UppASD 6.0.2", "known_error": "Our tests had too few crystals with such spins to give its error."}, "notes": ["These values belong to the calculated collinear order, which may well not be the real one, and another order would have others.", "The spins are turned slightly, with all the electrons free to relax, and the energy is mapped on E = −Σ J e·e over pairs of unit vectors, so a positive J favours parallel spins.", "The response is on a k-mesh of 70 points, with 252 empty bands and a smearing of 0.05 eV.", "The Curie–Weiss temperature is much rougher than an ordering temperature, and can have the wrong sign where couplings compete.", "With the same couplings, quantum spins S would have mean-field and Curie–Weiss temperatures (S + 1)/S times as large as these classical ones.", "The remaining notes are on the crystal's structure and ground state.", "A partly filled 5f shell has several states in r²SCAN, and a calculation can end in one that is up to 0.1 eV per atom above the lowest, with another gap and another ranking of the magnetic orders.", "The ground state's moments on uranium are the spins alone, without the orbital moments that spin–orbit coupling brings. The real moments on uranium, and their order, may be quite different, or they may vanish.", "r²SCAN puts the filled 5f levels of uranium too high and the empty ones too low, so the real gap may be much wider than r²SCAN's.", "With spin–orbit coupling a gap in r²SCAN is usually too narrow, so it needn't be nearer the real one than the gap without.", "r²SCAN can choose the wrong magnetic order, or give one to a crystal that really has none."], "caution": "Some of these results are doubtful; see the notes after them.", "values": {"neel_temperature_K": null}, "structure": {"cell": {"a": 6.872, "b": 4.072, "c": 9.473, "beta": 92.76}, "sites": [["Na", "2e", 0.089, 0.25, 0.1782], ["Li", "2e", 0.7951, 0.25, 0.4759], ["U", "2e", 0.4051, 0.25, 0.814], ["S", "2e", 0.0829, 0.25, 0.6611], ["S", "2e", 0.4507, 0.25, 0.3309], ["S", "2e", 0.7252, 0.25, 0.0074]], "relaxed_in": "r²SCAN", "starting_structure": "a calculated one from the Alexandria database"}, "ground_state": {"method": "r²SCAN", "program": "dft", "energy_above_hull_meV_per_atom": 38, "magnetic_order": "antiferromagnetic"}, "notes_on_the_results": {"notes": ["Because of the f moments of U, none of the figures below is given as a value.", "In this calculation it is an insulator. Its spins are U 1.98 μB, with what they induce around them. Spin–orbit coupling is left out, and the functional describes the f moments of U badly, so what follows may be far from the truth.", "The chief couplings in meV, each with the first atom's number of such neighbours and how their spins lie: U–U +6.74 (2 at 4.07 Å, parallel), +2.12 (2 at 4.22 Å, opposed), +0.26 (2 at 6.48 Å, parallel), −0.07 (4 at 7.99 Å, parallel).", "All of one atom's couplings add up to: U +9.75 meV. In such a sum each counts as positive where it favours this order. The model fades them out between 7 and 14 Å, and each sum is of the faded ones, though the chief couplings are given whole. In the model, parallel spins lie 4.3 meV per spin below this order, with the structure held.", "Cooled in UppASD, the model ends in another collinear order, 4.4 meV per spin below this order. That gain is 47.7% of the cooled state's energy. In that state the U–U pairs at 4.22 Å that are opposed in this order have a mean cosine of +1.00, and the U–U pairs at 7.99 Å that are parallel in this order have a mean cosine of −1.00.", "In a classical Monte Carlo (UppASD) the cooled state orders at 26 K, against 72 K in mean field. That state isn't the collinear order that was calculated. Couplings from small turns may not hold so far from the calculated order, so they suggest only that turning some spins would lower it. In one direction its order has next to no stiffness, since its layers or chains are hardly coupled or since couplings cancel, and a lone layer or chain of such spins never quite orders. So the Monte Carlo's figure is only an estimate: the temperature at which the order spreads across the finite sample that was simulated, or across one of its layers. Whether and where the real crystal orders would depend on its anisotropy and on quantum fluctuations, which are left out. The Curie–Weiss temperature is +71 K for these classical spins.", "In our tests this response put near neighbours' couplings up to about 4 meV too far in favour of the order that it started from. With couplings as weak as these, that can decide whether the order is stable, and raise its temperature and its magnons' energies and speeds.", "The remaining notes are on the crystal's structure and ground state.", "The crystal's relaxation moved far from the starting structure."]}, "run_times": {"this_property": ["r²SCAN single point (24 atoms, 30 k-points, spin-polarised, light settings): 7 s on 16 vCPUs (AMD EPYC).", "r²SCAN single point with exchange couplings (24 atoms, 70 k-points, spin-polarised): 5.4 min on 32 vCPUs (AMD EPYC).", "UppASD, classical Heisenberg Monte Carlo temperature scan with the model's ground state (4 spins and 160 couplings per cell, supercells of some thousands of spins): 67 s on 16 vCPUs (AMD EPYC).", "Together these used 3.2 vCPU-hours."]}}